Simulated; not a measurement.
{"formula": "Na2AgCeBr6", "space_group": "C2", "property": "orbital make-up of the electronic states", "method": {"name": "r²SCAN+U (U = 1 eV on Ce), with Löwdin's projections of the states", "program": "dft", "known_error": "We haven't tested it with a U on an f shell, and without a U another choice of orbitals often changes a share by 10 to 60% of itself, and typically moves a centre by 0.1 eV, or by 0.3 for an early metal's d and 0.7 for a metal's p."}, "notes": ["The DFT code projects the states on free atoms' orbitals, made orthogonal by Löwdin's method, and our own script averages over energy, so counts and shares are approximate.", "A shell's centre is the mean energy of the middle 80% of its filled states, over all its element's atoms, and its marks are the means around their 10% and 90% points. Its count includes its share of the bonds, so a formally empty shell has one too.", "Energies are from the valence-band top, and states are counted down to −12 eV, or −17 for Ce 5d and Br 4p. A shell may have gaps between its marks, so its centre is a mean and needn't be a level. Weight in a distant band can pull a mark far out, and the centre too.", "The U lowers the filled states of the shell that it acts on and raises the empty ones, so these figures depend on its size.", "The shares of the highest filled and the lowest empty state are means over any states that are degenerate with them. Those within 0.3 eV can differ, since a flatter band nearby can outweigh that state.", "The rest of the states lies in shells that aren't named, such as most elements' outer s, or in no orbital, as between the atoms. Most metals' empty p shells aren't projected on, so their neighbours' counts and shares take in part of that weight.", "The d shell of Ce is wide enough to take in part of the neighbours' states, so its weight in the filled states can be too high.", "These states are calculated without spin–orbit coupling, which would split Br 4p and Ce 4f.", "The remaining notes are on the crystal's structure and ground state.", "In our tests on UO₂, CeO₂ and CeF₃, the gap in r²SCAN+U was about 1 to 3 eV too narrow (against the measured gaps in Chen and Kaltsoyannis, J. Phys. Chem. C 126, 11426, 2022; Lukens et al., Chemical Science, 2023; and Itoh et al., Journal of Luminescence, 2009).", "r²SCAN+U can choose the wrong magnetic order, or give one to a crystal that really has none."], "caution": "The crystal's structure or ground state is in some doubt; see the notes after the results.", "structure": {"cell": {"a": 7.485, "b": 12.823, "c": 6.969, "beta": 110.56}, "sites": [["Na", "2a", 0, 0, 0], ["Na", "2a", 0, 0.3332, 0], ["Ag", "2b", 0, 0.8311, 0.5], ["Ce", "2a", 0, 0.662, 0], ["Br", "4c", 0.2332, 0.8294, 0.2542], ["Br", "4c", 0.25, 0.4974, 0.2442], ["Br", "4c", 0.2531, 0.1704, 0.2447]], "relaxed_in": "r²SCAN+U (U = 1 eV on Ce)", "starting_structure": "a calculated one, made by putting other elements into a structure from the Materials Project or the Crystallography Open Database and relaxing it with the learned potential PET-OMat"}, "values": {"filled_shells": {"Ag 4d": {"electrons_per_atom": 9.9, "centre_eV": -2.43, "lower_mark_eV": -3.5, "upper_mark_eV": -0.9}, "Ce 5d": {"electrons_per_atom": 1.6, "centre_eV": null, "lower_mark_eV": null, "upper_mark_eV": -2.0}, "Ce 4f": {"electrons_per_atom": 1.2, "centre_eV": -0.12, "lower_mark_eV": -1.7, "upper_mark_eV": 0.0}, "Br 4p": {"electrons_per_atom": 5.5, "centre_eV": -2.37, "lower_mark_eV": -3.5, "upper_mark_eV": -1.4}}, "shares_within_0.3_eV_of_the_valence_band_top_percent": {"Ce 4f": 100}, "shares_within_0.3_eV_of_the_conduction_band_bottom_percent": {"Ce 4f": 96, "Br 4p": 3, "the rest": 1}, "shares_of_the_highest_filled_state_percent": {"Ce 4f": 100}, "shares_of_the_lowest_empty_state_percent": {"Ce 4f": 96, "Br 4p": 3, "the rest": 2}, "other_spins_edge_below_the_valence_band_top_eV": 0.68, "other_spins_edge_above_the_conduction_band_bottom_eV": 0.86, "top_and_bottom_have_opposite_spins": false}, "ground_state": {"method": "r²SCAN+U", "program": "dft", "energy_above_hull_meV_per_atom": 25, "magnetic_order": "ferromagnetic", "kind_of_order_is_decided_in_this_method": false}, "notes_on_the_results": {"notes": ["Part of Ce 5d lies far down, among the s bands, which pull its lower mark down to −14.0 eV, and can pull its centre too, which comes out at −3.93 eV, so neither is given as a value.", "The remaining notes are on the crystal's structure and ground state.", "The magnetic order is undecided, since the lowest states are too close to rank with confidence.", "The electrons with a U may settle in several states, and this is the lowest that a search found in this cell."]}, "run_times": {"this_property": ["r²SCAN+U single point with density of states (10 atoms, 4×4×4 k-mesh, 9×9×9 k-mesh for the density of states, spin-polarised): 4.7 min on 16 vCPUs (Intel Xeon)."]}}